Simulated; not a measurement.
{"formula": "Mg2Ru5SiP2", "space_group": "P4/mbm", "property": "optical response and colour of a metal", "method": {"name": "r²SCAN", "program": "dft", "known_error": "In our tests on 21 metals, its reflectance near 633 nm missed the measured one by 4 percentage points in the median, but by 19 to 28 in copper, TiN and AuAl₂, and in an earlier test by 38 in VN."}, "notes": ["The spectrum is that of independent particles, without local fields or spin–orbit coupling. The free electrons' damping isn't calculated, but taken as 0.1 eV. The transitions between bands are smeared by 0.1 eV, and their lifetimes, which would smooth peaks and dips, are left out.", "A reflectance is a flat surface's at normal incidence, and the colour is that of its mirror reflection in daylight. They and ε are means over polarisations. The film is free-standing and has that mean ε, and the sunlight is AM1.5G. The sphere is far smaller than the wavelength, and a value for a range is a mean over photon energy.", "The lowest plasmon is taken as the first energy at which ε₁ rises through zero with an ε₂ under 2, or under 5 if that zero is sharp. The strongest peak of energy loss can lie far higher. Over 8 eV ε₁ often grazes zero, so the plasmon can be many eV wide, and another zero could have counted. Its energy hasn't been tested against measurement."], "values": {"unscreened_plasma_energy_of_free_electrons_eV": 3.54, "least_unscreened_plasma_energy_over_polarisations_eV": 2.83, "polarisation_of_plasmon_and_onset": "along c", "lowest_plasmon_eV": 22.2, "interband_onset_eV": null, "reflectance_percent": {"450 nm": 43, "550 nm": 43, "633 nm": 41, "650 nm": 41}, "permittivity_at_633_nm": {"ε1": 7.4, "ε2": 13}, "interband_ε2": {"0.5 eV": 42, "0.75 eV": 27, "1 eV": 14, "1.25 eV": 13, "1.5 eV": 14, "2 eV": 13, "3 eV": 12, "5 eV": 8.6}, "colour_CIELAB": {"L*": 72, "a*": -4, "b*": -1, "C*": 4}, "sunlight_absorbed_by_an_opaque_piece_percent": 51, "daylight_through_a_10_nm_film_percent": 30, "width_of_hyperbolic_range_eV": 0.0, "absorption_of_a_small_sphere_in_water_um2_per_um3": {"400 to 700 nm": 13, "700 to 1350 nm": 8.3}, "mean_interband_ε2_from_800_to_2500_nm": 20}, "structure": {"cell": {"a": 9.63, "c": 3.005}, "sites": [["Mg", "4g", 0.1716, 0.6716, 0], ["Ru", "2c", 0, 0.5, 0.5], ["Ru", "8j", 0.0731, 0.2008, 0.5], ["Si", "2a", 0, 0, 0], ["P", "4g", 0.3683, 0.8683, 0]], "relaxed_in": "r²SCAN", "starting_structure": "a calculated one from the Alexandria database"}, "ground_state": {"method": "r²SCAN", "program": "dft", "energy_above_hull_meV_per_atom": 7, "magnetic_order": "none"}, "notes_on_the_results": {"notes": ["The free electrons' plasma energy is 3.54 eV (2.8 across c and 4.7 along c). The plasmon is given for light polarised along c, where the crystal conducts best. That polarisation's ε₁ first rises through zero at 1.26 eV, but with an ε₂ of 4.6 that is too damped to count as a plasmon. With such a loss a zero counts only if its width is under a fifth of its energy, and this one's width is 0.26 eV, which depends on the assumed damping. The lowest zero that is sharp, or has little loss, is the plasmon at 22.20 eV.", "Up to 8 eV, the mean ε₂ of the transitions between bands has local peaks of 17 at 2.5 eV and 10 at 5.5 eV. For light polarised along c, the ε₂ of the transitions between bands is already over 1 at 0.3 eV, the lowest energy that is looked at, so no onset is given. A clear window, in which it stays under 1 just above the plasmon, is looked for only where the plasmon lies under 5 eV.", "At 633 nm, depending on the polarisation, it reflects 43% across c and 38% along c, a contrast of 6 points by the unrounded values.", "Between 0.5 and 5 eV, a small sphere of it in water absorbs with its most prominent peak at 4.32 eV, where its cross-section for each volume is 41 μm² per μm³ and ε is 1.5 + 8.1i for the polarisation that absorbs most. The sphere's plasmon needs ε₁ near −3.5 and a small ε₂.", "From 1.09 eV to 1.26 eV, ε₁ is negative for one polarisation and positive for another, and that is the widest of several such stretches. But to count as hyperbolic it has to be larger in size than ε₂ in both, and no such range is 0.05 eV wide. Within that stretch it comes nearest at 1.23 eV, where ε is 3.9 + 18i across c and −1.2 + 4.7i along c."]}, "run_times": {"this_property": ["r²SCAN single point with independent-particle optics (20 atoms, 224 k-points, 112-point k-mesh for the optics, 252 bands, k·p interpolation between the k-points): 5.4 min on 4 vCPUs (Intel Xeon)."]}}